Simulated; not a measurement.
{"formula": "W2B", "space_group": "I4/mcm", "property": "core-level shift in X-ray photoemission", "of": {"line": "B 1s", "reference": "ZrB₂, in space group 191"}, "method": {"name": "r²SCAN without spin–orbit coupling, with a core electron lifted to the Fermi level on one atom in a supercell of 48 atoms, and the valence electrons relaxed (ΔSCF). Our own script subtracts the reference crystal's result", "program": "VASP 6.6.1", "known_error": "In our tests on 43 lines of metals it missed the measured shifts by 0.3 eV on average, and Pd's and Pt's in intermetallics were about 0.6 too high."}, "notes": ["A positive shift is a higher binding energy than the reference's. The initial-state part is from the level's depth in the ground state, and the screening part is positive where the hole is screened less well than in the reference. Satellites, vibrations and surfaces are left out.", "The level's depth is from the crystal's own cell, and the screening part from two runs of the supercell with the same settings, with the hole and without. There the hole's atom is a species of its own, and the others may have softer PAW files.", "The reference was calculated at its measured structure."], "structure": {"cell": {"a": 5.561, "c": 4.758}, "sites": [["W", "8h", 0.1699, 0.6699, 0], ["B", "4a", 0, 0, 0.25]], "relaxed_in": "r²SCAN", "starting_structure": "a measured one from the Crystallography Open Database"}, "values": {"binding_energy_from_the_fermi_level_eV": 188.36, "binding_energy_shift_eV": 0.46, "initial_state_part_eV": 0.66, "screening_part_eV": -0.2, "counted_from": "the Fermi level", "reference_counted_from": "the Fermi level"}, "ground_state": {"method": "r²SCAN", "program": "our DFT code", "energy_above_hull_meV_per_atom": 0, "magnetic_order": "none"}, "run_times": {"this_property": ["VASP, r²SCAN ground state with its core levels, 2 runs: 29 s (3 atoms, 8,379 k-points) and 36 s (6 atoms, 11×11×11 k-mesh) on 16 vCPUs (AMD EPYC).", "VASP, r²SCAN ΔSCF core-level binding energy from a ground state and a core-hole run, 2 runs: 5.3 min (48 atoms, 45 k-points) and 12 min (81 atoms, 48 k-points) on 16 vCPUs (AMD EPYC).", "Together these used 5.0 vCPU-hours.", "Its runs, timed or not, include those on its reference."]}}